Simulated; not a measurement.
{"formula": "PaFeH5", "space_group": "Immm", "property": "magnetic ground state among collinear orders", "method": {"name": "r²SCAN", "program": "dft", "known_error": "On compounds of Ce, Yb and the actinides in our tests, it told rightly whether a magnet has a net moment or is an antiferromagnet in 29 of 41, and gave moments to 30 of 43 that have no magnetic order. Its competing phases and elements may have used any of our builds. Put on one zero, their energies agreed within 0.13 meV per atom in nine of ten, but about one magnetic run in fifty ended in another state."}, "notes": ["The moments are spins alone, and a site's is that within a sphere whose radius is about 0.4 of its atom's shortest bond.", "The values with spin–orbit coupling rest on a further run, with no atom moved and the spins started along c. All the others leave it out.", "Few compounds of Pa have been made, so a missing competing phase is likelier than usual.", "A partly filled 5f shell has several states in r²SCAN, and a calculation can end in one that is up to 0.1 eV per atom above the lowest, with another gap and another ranking of the magnetic orders. In our tests, r²SCAN's volumes for metals with moments on uranium, plutonium or americium ran from 6% too small to 15% too large.", "Plain r²SCAN's moments in the antiferromagnetic metals that we tested were about right where the measured ones are large, but 1 to 2 μB too high where those are about 2 μB or less. Plain r²SCAN also gives moments, small or large, to many metals that have no magnetic order.", "DFT can miss strong correlation in the 5f bands of protactinium, so the real states at the Fermi level may be quite different.", "r²SCAN puts the magnetic metals Cr, Fe and Co too low in energy beside many of their compounds, so this crystal's energy above the hull may be too high."], "caution": "Some of these results are doubtful; see the notes after them.", "values": {"magnetic_order": "antiferromagnetic", "kind_of_order_is_decided_in_this_method": true, "net_moment_μB_per_formula_unit": 0.0, "site_moments_μB": {"Pa": [0.55, -0.55], "Fe": [0.68, -0.68]}, "with_spin_orbit": {"sizes_of_spin_moments_μB": {"Pa": 0.45, "Fe": 0.65}}, "without_it_on_the_same_k_points": {"sizes_of_spin_moments_μB": {"Pa": 0.55, "Fe": 0.68}}, "list_of_orders": [{"order": "Fe opposed to Pa (spins opposed in all of the Fe–Pa pairs at 2.92 Å, all at 3.13 Å, none of the Fe–Fe pairs at 3.90 Å, none of the Pa–Pa pairs at 4.28 Å and none at 6.25 Å) (0.4 μB on Fe)", "energy_meV_per_magnetic_atom": 0}, {"order": "the ground state's order (spins opposed in half of the Fe–Pa pairs at 2.92 Å, all at 3.13 Å, all of the Fe–Fe pairs at 3.90 Å, half of the Pa–Pa pairs at 4.28 Å and none at 6.25 Å)", "energy_meV_per_magnetic_atom": 0.2}, {"order": "spins opposed in all of the Fe–Pa pairs at 2.92 Å, none at 3.13 Å, none of the Fe–Fe pairs at 3.90 Å, all of the Pa–Pa pairs at 4.28 Å and none at 6.25 Å (0.4 μB on Pa and 0.4 μB on Fe)", "energy_meV_per_magnetic_atom": 1.3}]}, "structure": {"cell": {"a": 3.866, "b": 4.437, "c": 6.298}, "sites": [["Pa", "2a", 0, 0, 0], ["Fe", "2c", 0.5, 0.5, 0], ["H", "2d", 0.5, 0, 0.5], ["H", "8l", 0, 0.2639, 0.3322]], "relaxed_in": "r²SCAN", "starting_structure": "a calculated one from the Alexandria database"}, "ground_state": {"method": "r²SCAN", "program": "dft", "energy_above_hull_meV_per_atom": 39}, "notes_on_the_results": {"notes": ["By their coarse meshes of k-points, the list's energies can be several meV off.", "The moments on protactinium are the spins alone, without the orbital moment, which opposes the spin and is usually as large or larger. The real moments on protactinium, and their order, may be quite different, and in many such metals they vanish.", "Spins are opposed in half of the Fe–Pa pairs at 2.94 Å and in all at 3.15 Å.", "This is the lowest state found from 17 collinear starts. The list's distances and energies, per Pa or Fe atom, are from rougher runs with fewer k-points, on the structure relaxed from parallel spins. With the two compared states relaxed and with the full k-points, this state lies 3.6 meV per Pa or Fe atom below the state that parallel spins led to. The order that is lowest in the list ends 3.6 meV per Pa or Fe atom above this one. Some spins of a parallel start turned over by themselves, so there is no relaxed parallel state to compare with. The list leaves out further states, from +15.0 up.", "Spin–orbit coupling takes the ground state's density of states at the Fermi level from 0.32 to 0.40 per eV per atom."]}}